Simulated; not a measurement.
{"formula": "C14H16N2S", "space_group": "P-1", "property": "spin–orbit splittings at the band edges", "method": {"name": "r²SCAN with spin–orbit coupling", "program": "dft", "known_error": "In our tests on 11 semiconductors with no atom heavier than tellurium, r²SCAN's split-off energies were typically 5% under the measured ones (in Carrier and Wei, arXiv:cond-mat/0403409), while its gaps are usually too narrow, and its spin splittings have had only one test against measurement (Sakano et al., arXiv:1205.3005)."}, "notes": ["The bands, and so the gap, were made self-consistent with spin–orbit coupling, with no atom moved.", "The crystal has an inversion, which with time reversal keeps every level twofold, so no band's spins are split.", "Coordinates of k are in the reciprocal axes of the conventional cell.", "The remaining notes are on the crystal's structure and ground state.", "In a crystal of molecules, the gap in r²SCAN+rVV10 was typically 35 to 45% narrower than by G₀W₀ in our tests."], "values": {"r²SCAN_gap_without_the_coupling_eV": 3.24, "r²SCAN_gap_with_the_coupling_eV": 3.24, "valence_top_at": "near k = (0.5, 0.03, 0.03)", "conduction_bottom_at": "near k = (0.04, −0.18, 0.03)", "valence_spin_splitting_meV": 0, "valence_spin_splitting_coefficient_α_eV_Å": 0, "conduction_spin_splitting_meV": 0, "conduction_spin_splitting_coefficient_α_eV_Å": 0}, "structure": {"cell": {"a": 5.672, "b": 10.254, "c": 11.731, "alpha": 64.99, "beta": 78.19, "gamma": 88.48}, "sites": [["C", "2i", 0.0185, 0.3933, 0.363], ["C", "2i", 0.0018, 0.826, 0.8845], ["C", "2i", 0.0161, 0.0367, 0.6626], ["C", "2i", 0.0422, 0.2991, 0.3045], ["C", "2i", 0.1253, 0.897, 0.7387], ["C", "2i", 0.1477, 0.7996, 0.6711], ["C", "2i", 0.1957, 0.6102, 0.5524], ["C", "2i", 0.2102, 0.8927, 0.9146], ["C", "2i", 0.3274, 0.7983, 0.0206], ["C", "2i", 0.3606, 0.8028, 0.5853], ["C", "2i", 0.3572, 0.9282, 0.7764], ["C", "2i", 0.3851, 0.7091, 0.5265], ["C", "2i", 0.3831, 0.8332, 0.1121], ["C", "2i", 0.4693, 0.3931, 0.8867], ["H", "2i", 0.0006, 0.7084, 0.9262], ["H", "2i", 0.003, 0.1091, 0.7102], ["H", "2i", 0.1268, 0.0933, 0.5656], ["H", "2i", 0.1798, 0.1436, 0.0885], ["H", "2i", 0.164, 0.9847, 0.3474], ["H", "2i", 0.1666, 0.471, 0.3405], ["H", "2i", 0.2083, 0.3057, 0.2364], ["H", "2i", 0.161, 0.9907, 0.9264], ["H", "2i", 0.2162, 0.5359, 0.5078], ["H", "2i", 0.2589, 0.5534, 0.7993], ["H", "2i", 0.3471, 0.93, 0.1255], ["H", "2i", 0.3737, 0.5708, 0.9204], ["H", "2i", 0.4443, 0.0367, 0.7206], ["H", "2i", 0.5116, 0.8767, 0.5673], ["H", "2i", 0.4906, 0.849, 0.7783], ["H", "2i", 0.4462, 0.2884, 0.5381], ["N", "2i", 0.3678, 0.5188, 0.8626], ["N", "2i", 0.408, 0.6691, 0.0229], ["S", "2i", 0.4507, 0.2976, 0.7947]], "relaxed_in": "r²SCAN+rVV10", "starting_structure": "a measured one from the Crystallography Open Database"}, "ground_state": {"method": "r²SCAN+rVV10", "program": "dft", "energy_above_hull_meV_per_atom": 170, "magnetic_order": "none"}, "notes_on_the_results": {"notes": ["Without the coupling, neither edge is a threefold level that lies clear of the other bands, so no split-off energy is given.", "The remaining notes are on the crystal's structure and ground state.", "Its volume ends 8% smaller than in the measured structure from which it began. The calculation leaves out thermal and zero-point expansion."]}, "run_times": {"this_property": ["r²SCAN single point, 2 runs (66 atoms): 15 s (16 k-points) and 26 s (72 k-points) on 16 vCPUs (Intel Xeon).", "r²SCAN single point with band energies, 3 runs (66 atoms, 16 k-points): from 9 s (bands at 46 k-points) to 22 s (bands at 15 k-points) on 16 vCPUs, summing to 48 s.", "r²SCAN+SOC single point with band energies (66 atoms, 16 k-points, with a search for the band edges over many further k-points): 18 s on 16 vCPUs (AMD EPYC).", "Together these used 29 vCPU-minutes."]}}